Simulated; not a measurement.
{"formula": "FeIr3", "space_group": "Pm-3m", "property": "altermagnetism and spin splitting", "method": {"name": "r²SCAN", "program": "dft", "known_error": "Its classing of a given order agreed with a second analysis for all 137 antiferromagnets in our tests, so it is as sure as the calculated order and structure."}, "notes": ["The values leave out spin–orbit coupling.", "The remaining notes are on the crystal's structure and ground state.", "A real form can lie above another if it is made at high pressure or temperature. DFT can also misrank two forms, as r²SCAN puts rutile above anatase, and hcp Co above bcc.", "r²SCAN puts the magnetic metals Cr, Fe and Co too low in energy beside many of their compounds, so one that has been made can seem unstable, most of all where that element is among its competing phases.", "r²SCAN can give a metal moments that are too large, or that the real one lacks, and can choose the wrong order."], "caution": "The crystal's structure or ground state is in some doubt; see the notes after the results.", "structure": {"cell": {"a": 3.806}, "sites": [["Fe", "1a", 0, 0, 0], ["Ir", "3c", 0, 0.5, 0.5]], "relaxed_in": "r²SCAN", "starting_structure": "a calculated one from the Materials Project"}, "values": {"is_altermagnet": false, "largest_spin_moment_within_a_sphere_μB": 3.21}, "ground_state": {"method": "r²SCAN", "program": "dft", "energy_above_hull_meV_per_atom": 31, "magnetic_order": "antiferromagnetic"}, "notes_on_the_results": {"notes": ["In the calculated order, spins are opposed in 1/3 of the Fe–Fe pairs at 3.81 Å and in 2/3 at 5.38 Å. The real crystal's pattern can be another.", "It isn't an altermagnet, since a translation takes one spin's atoms to the other's, which makes the two spins' bands the same at every k-point. None of the orders that were searched is one.", "The remaining notes are on the crystal's structure and ground state.", "Another structure of this formula, one from the Materials Project in space group I4/mmm, lies 16 meV per atom below the crystal.", "In its magnetic order, a distortion strains the crystal by up to 0.6%, which is averaged out in the structure that is given."]}}